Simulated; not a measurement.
{"formula": "Rb6SiF12", "space_group": "R-3", "property": "relaxed structure and formation energy", "method": {"name": "r²SCAN", "program": "dft", "known_error": "On oxides and halides in our tests, it missed measured formation enthalpies by 0.07 eV per atom and volumes by 1% on average. Its competing phases and elements may have used any of our builds. Put on one zero, their energies agreed within 0.13 meV per atom in nine of ten, but about one magnetic run in fifty ended in another state."}, "notes": ["The hull is built from a list of measured and predicted phases of these elements, in the same method. Most of those were relaxed by a learned potential and then loosely by DFT, which in a few left the potential's cell as it was.", "The states at the Fermi level are averaged over about 0.1 eV.", "A label such as F1 counts that element's sites, in the structure's order.", "The formation energy is relative to bcc Rb, diamond Si and F₂ molecules.", "Our list of phases has no other structure of this formula, so none was compared.", "r²SCAN can give a metal moments that are too large, or that the real one lacks, and can choose the wrong order."], "caution": "Some of these results are doubtful; see the notes after them.", "structure": {"cell": {"a": 11.248, "c": 10.746}, "sites": [["Rb", "18f", 0.0691, 0.4862, 0.3294], ["Si", "3a", 0, 0, 0], ["F", "18f", 0.0335, 0.1375, 0.9092], ["F", "18f", 0.0717, 0.4896, 0.0724]], "relaxed_in": "r²SCAN", "before_relaxation": {"source": "a calculated one from the Alexandria database", "space_group": "R-3", "cell": {"a": 11.497, "c": 10.875}, "sites": [["Rb", "18f", 0.0712, 0.484, 0.3276], ["Si", "3a", 0, 0, 0], ["F", "18f", 0.04, 0.1385, 0.9091], ["F", "18f", 0.0749, 0.4863, 0.0692]]}}, "values": {"formation_energy_eV_per_atom": -2.782, "energy_above_hull_meV_per_atom": 89, "cohesive_energy_eV_per_atom": 3.82, "band_gap_eV": 0.0, "states_at_fermi_level_per_eV_per_atom": 0.67, "unenhanced_sommerfeld_coefficient_mJ_per_K2_per_mol_of_atoms": 1.58, "density_g_per_cm3": 3.25, "volume_Å3_per_atom": 20.66, "magnetic_order": "ferromagnetic", "kind_of_order_is_decided_in_this_method": false, "net_moment_μB_per_formula_unit": 2.0, "dimensions_of_bonding": 3, "is_polar": false, "nearest_neighbours_Å": {"Si–F": 1.7, "F–F": 2.33, "Rb–F": 2.7}, "neighbours": {"Rb": "7 F at 2.70 to 3.08 Å", "Si": "6 F at 1.70 Å [SiF₆ octahedron]", "F1": "1 Si at 1.70 Å and 3 Rb (2 at 2.93 and 1 at 3.08 Å)", "F2": "1 F at 2.33 Å and 4 Rb at 2.70 to 2.76 Å"}, "shortest_distances_of_other_pairs_Å": {"Rb–Si": 3.96, "Rb–Rb": 3.96}, "lowest_mixture_of_other_formulas": [{"formula": "Rb3SiF7", "space_group": "P4/mbm", "share_of_atoms": 0.579, "formation_energy_eV_per_atom": -3.325, "structure_is_from": "the Materials Project"}, {"formula": "RbF2", "space_group": "I4/mmm", "share_of_atoms": 0.316, "formation_energy_eV_per_atom": -2.038, "structure_is_from": "Alexandria"}, {"formula": "RbF", "space_group": "Fm-3m", "share_of_atoms": 0.105, "formation_energy_eV_per_atom": -2.87, "structure_is_from": "the Materials Project"}], "energy_above_that_mixture_meV_per_atom": 89}, "notes_on_the_results": {"notes": ["DFT reaches this structure both by itself and after a learned potential has taken the relaxation's first steps. No distortion of lower symmetry was looked for, except any that an order of spins or orbitals brings, so the crystal may be unstable against one.", "The magnetic order is undecided, since the lowest states are too close to rank with confidence.", "Any gap is under 0.05 eV. Its Fermi level lies less than 0.1 eV above a gap of about 1.1 eV, with 1 electron between them for every 19 atoms, and less than 0.1 eV below a gap of about 5.7 eV, with 2 holes between them for every 19 atoms. The crystal's carriers and moments are those of holes in its anions' p bands. A functional without exact exchange spreads such holes too far, and so can a hybrid on the same symmetric structure. A real crystal would probably trap them, on single anions or in bonds between two, and not be a magnetic metal."]}, "run_times": {"relaxation_and_ground_state": ["The learned potential PET-MAD, first guess at the structure, which DFT may not use (19 atoms): 12 s on 4 vCPUs (Intel Xeon).", "r²SCAN single point, 3 runs (19 atoms): from 16 s (3×3×3 k-mesh, spin-polarised) to 18 s (81 k-points, light settings) on 4 vCPUs (Intel Xeon), summing to 51 s.", "r²SCAN single point, 11 runs (spin-polarised): from 9 s (19 atoms, 100 k-points, light settings) to 3.5 min (38 atoms, 5×5×5 k-mesh) on 16 vCPUs, summing to 7.8 min.", "r²SCAN relaxation, 2 runs (19 atoms, spin-polarised): 15 s (54 k-points, 4 steps) and 27 s (5×5×5 k-mesh, 6 steps) on 16 vCPUs (Intel Xeon).", "r²SCAN single point, 3 runs (19 atoms, 81 k-points, spin-polarised, light settings): 2.0 to 4.9 min each on 16 vCPUs (Intel Xeon), summing to 8.9 min.", "r²SCAN single point with band energies, 2 runs (19 atoms, 250 k-points, spin-polarised): 30 s (bands at 51 k-points) and 44 s (bands at 108 k-points) on 16 vCPUs (Intel Xeon).", "Together these used 5.0 vCPU-hours."]}}